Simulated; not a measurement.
{"formula": "Tl5AtCl4", "space_group": "C2/m", "property": "refractive index and optical absorption", "method": {"name": "r²SCAN+rVV10 by independent particles, moved to HSE06's gap, without excitons, local fields, phonons or spin–orbit coupling", "program": "dft", "known_error": "In our tests on 54 crystals with direct gaps over 1.2 eV, it missed the refractive index measured below the gap by 3% on average, while Abbe numbers were about a quarter too high, and absorption near the edge was often only half the measured."}, "notes": ["The onsets share the error of HSE06's gap. In our tests on ten halides of Tl or Pb, HSE06 without spin–orbit coupling missed the measured gap by 0.3 eV on average, either way.", "In our tests on five halides of Tl or Pb, HSE06's gap with the coupling was 0.4 to 1.0 eV narrower than the measured one.", "Coordinates of k are in the reciprocal axes of the conventional cell.", "The remaining notes are on the crystal's structure and ground state.", "Nearly all the compounds of At from which the hull is built are copies of like elements' compounds, so a missing competing phase is likelier than usual.", "Spin–orbit coupling, left out unless a result names it, is strong in At. In our r²SCAN tests it raised four astatides' formation energies by 0.2 eV per At atom, lowered KAtF₄'s by as much, and narrowed the astatides' gaps by up to 0.9 eV.", "Without spin–orbit coupling, the gap in r²SCAN+rVV10 of a halide of Tl or Pb is typically about 10% too narrow.", "With spin–orbit coupling a gap in r²SCAN+rVV10 is usually too narrow, so it needn't be nearer the real one than the gap without."], "caution": "Some of these results are doubtful; see the notes after them.", "structure": {"cell": {"a": 14.689, "b": 4.671, "c": 11.112, "beta": 118.43}, "sites": [["Tl", "2a", 0, 0, 0], ["Tl", "4i", 0.2047, 0, 0.8319], ["Tl", "4i", 0.3726, 0, 0.6044], ["At", "2c", 0, 0, 0.5], ["Cl", "4i", 0.2102, 0, 0.275], ["Cl", "4i", 0.4255, 0, 0.1262]], "relaxed_in": "r²SCAN+rVV10", "starting_structure": "a guess, made by putting other elements into another crystal's structure, with its cell estimated from like compounds, by learned potentials and a fit to DFT's volumes"}, "values": {"refractive_index_at_long_wavelengths": 2.26, "electronic_permittivity": 5.11, "refractive_index_at_589_nm": 2.41, "refractive_index_at_589_nm_by_polarisation": {"along b": 2.41, "at 4° from a": 2.41, "nearly perpendicular to the ab plane": 2.42}, "birefringence_at_long_wavelengths": 0.009, "birefringence_at_589_nm": 0.013, "abbe_number": 9.5, "onset_of_direct_absorption_at_1_per_μm_eV": 2.8, "onset_above_band_gap_eV": 0.09, "onset_of_direct_absorption_at_10_per_μm_eV": 3.49, "direct_absorption_at_589_nm_per_μm": 0, "efficiency_of_an_ideal_solar_cell_0.5_μm_thick_by_direct_absorption_percent": 6.8}, "ground_state": {"method": "r²SCAN+rVV10", "program": "dft", "energy_above_hull_meV_per_atom": 38, "magnetic_order": "none"}, "notes_on_the_results": {"notes": ["Every transition is moved up by 0.40 eV, which makes the least direct gap 2.76 eV, as in HSE06. The band gap in HSE06 is 2.71 eV, and without phonons nothing is absorbed between the two.", "The transition across r²SCAN+rVV10's least direct gap, at the zone-boundary point k = (0, 0, 0.5), is allowed: its Kane energy 2|p|²/m is 1.60 eV, as a mean over polarisations.", "The polarisations' onsets lie close together: their spread, from where one reaches 1 per μm to where all do, is 0.02 eV.", "Up to 10 eV, the mean ε₂, smoothed by 0.1 eV, has a peak of 7.2 at 5.2 eV.", "Sunlight (AM1.5G) offers 3.9 mA/cm² above the band gap of 2.71 eV, of which a film 500 nm thick on a mirror, with no reflection at its front, absorbs 3.1 by direct transitions. With only the radiative loss of a perfect absorber with that gap, a film's efficiency would be 6.8%.", "Spin–orbit coupling, which is left out, narrows the least direct gap by 0.53 eV, and may move the onsets by as much. The Abbe number would be lower, with the edge so near to blue light. A solar cell's efficiency could be far from this one."]}, "run_times": {"this_property": ["HSE06 single point with band energies (10 atoms, 30 k-points, bands at 6 k-points): 46 s on 16 vCPUs (Intel Xeon).", "r²SCAN+rVV10 single point with independent-particle optics, 2 runs (10 atoms, 54 k-points): 23 s (1 k-point for the optics, 21 empty bands) and 6.5 min (58 empty bands, k·p interpolation between the k-points) on 4 vCPUs (AMD EPYC).", "Together these used 40 vCPU-minutes."]}}